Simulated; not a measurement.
{"formula": "Cs3HSe2O8", "space_group": "C2/m", "property": "effective masses", "method": {"name": "r²SCAN without spin–orbit coupling or phonons, as the bare bands' conductivity masses, averaged over each edge's carriers at 300 K", "program": "The DFT code and BoltzTraP2 26.3.1", "known_error": "We have no test on bands as narrow as its holes', whose masses depend strongly on the functional, and whose real carriers often hop as small polarons, while in our tests the electrons' masses of 12 semiconductors were 8% off HSE06's."}, "notes": ["A carrier's mass is the harmonic mean over directions.", "The distance to the next band is the least at one k-point, among the states within 0.1 eV of the edge.", "Coordinates of k are in the reciprocal axes of the conventional cell.", "The remaining notes are on the crystal's structure and ground state.", "The gap in r²SCAN is typically 20 to 30% too narrow, by our tests."], "structure": {"cell": {"a": 10.932, "b": 6.382, "c": 8.458, "beta": 112.09}, "sites": [["Cs", "2a", 0, 0, 0], ["Cs", "4i", 0.1973, 0, 0.609], ["H", "2b", 0, 0.5, 0], ["Se", "4i", 0.4301, 0, 0.2358], ["O", "4i", 0.2893, 0, 0.2608], ["O", "4i", 0.3961, 0, 0.0214], ["O", "8j", 0.0165, 0.2875, 0.3112]], "relaxed_in": "r²SCAN", "starting_structure": "a calculated one from the Materials Project"}, "values": {"electron_mass_mₑ": 0.58, "electron_masses_by_direction_mₑ": {"at 8° from [101]": 0.54, "at 8° from [10−1]": 0.57, "along b": 0.63}, "electron_density_of_states_mass_mₑ": 0.56, "effective_density_of_conduction_states_at_300_K_per_cm3": 1.1e+19, "conduction_bottom_at": "Γ", "distance_to_the_next_conduction_band_eV": 0.87, "hole_mass_mₑ": 12, "hole_masses_by_direction_mₑ": {"at 7° from c": 6.4, "along b": 17, "at 7° from the normal to the bc plane": 33}, "hole_density_of_states_mass_mₑ": 17, "effective_density_of_valence_states_at_300_K_per_cm3": 1.7e+21, "valence_top_at": "zone-boundary point k = (0.5, 0.5, 0)", "distance_to_the_next_valence_band_eV": 0.0}, "ground_state": {"method": "r²SCAN", "program": "dft", "energy_above_hull_meV_per_atom": 0, "magnetic_order": "none"}, "run_times": {"this_property": ["r²SCAN single point with band energies, 5 runs (14 atoms, 30 k-points): from 7 s (bands at 59 k-points) to 23 s (bands at 320 k-points) on 16 vCPUs (AMD EPYC), summing to 86 s.", "BoltzTraP2, band interpolation and Boltzmann transport (14 atoms, 7 bands, 491 irreducible k-points): 8 s on 4 vCPUs (AMD EPYC).", "Together these used 23 vCPU-minutes."]}}